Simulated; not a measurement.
{"formula": "Cr2TiSe6", "space_group": "C2/m", "property": "orbital make-up of the electronic states", "method": {"name": "r²SCAN+rVV10, with Löwdin's projections of the states", "program": "our DFT code", "known_error": "In our tests on 61 crystals, our DFT code and VASP agreed within 0.05 eV on a centre and 1 point on a share nine times in ten, but another choice of orbitals often changes a share by 10 to 60% of itself, and typically moves a centre by 0.1 eV, or by 0.3 for an early metal's d and 0.7 for a metal's p."}, "notes": ["Our DFT code projects the states on free atoms' orbitals, made orthogonal by Löwdin's method, and our own script averages over energy, so counts and shares are approximate.", "A shell's centre is the mean energy of the middle 80% of its filled states, over all its element's atoms, and its marks are the means around their 10% and 90% points. Its count includes its share of the bonds, so a formally empty shell has one too.", "Energies are from the Fermi level, and states are counted down to −17 eV. A shell may have gaps between its marks, so its centre is a mean and needn't be a level. Weight in a distant band can pull a mark far out, and the centre too.", "Densities of states are of both spins, and are converged to about 5%, except beside narrow peaks and in dips. Those at the Fermi level are averaged over about 0.1 eV, so beside a steep edge they take in its tail.", "The rest of the states lies in shells that aren't named, such as most elements' outer s, or in no orbital, as between the atoms. Most metals' empty p shells aren't projected on, so their neighbours' counts and shares take in part of that weight.", "These states are calculated without spin–orbit coupling, which would split Se 4p.", "The remaining notes are on the crystal's structure and ground state.", "Without a U, r²SCAN+rVV10 can turn an insulating sulfide or selenide with moments into a metal, as r²SCAN did GaV₄S₈ in our tests, though most such metals had no gap in HSE06 either.", "r²SCAN+rVV10 can give a metal moments that are too large, or that the real one lacks, and can choose the wrong order."], "values": {"filled_shells": {"Cr 3d": {"electrons_per_atom": 4.8, "centre_eV": -1.95, "lower_mark_eV": -4.8, "upper_mark_eV": -0.5}, "Ti 3d": {"electrons_per_atom": 2.7, "centre_eV": -2.56, "lower_mark_eV": null, "upper_mark_eV": -0.9}, "Se 4p": {"electrons_per_atom": 4.4, "centre_eV": -2.57, "lower_mark_eV": -4.4, "upper_mark_eV": -0.7}}, "states_at_the_fermi_level_per_eV_per_atom": 0.43, "mean_states_per_eV_per_atom_in_ranges_from_the_fermi_level": {"−1.5 to 0 eV": 0.84, "−0.3 to 0 eV": 0.51, "0 to 0.3 eV": 0.35, "0 to 1.5 eV": 0.29}, "shares_at_the_fermi_level_percent": {"Se 4p": 65, "Cr 3d": 26, "Ti 3d": 6, "the rest": 3}, "states_at_the_fermi_level_per_eV_per_atom_of_its_element": {"Cr 3d": 0.51, "Ti 3d": 0.23, "Se 4p": 0.42}}, "structure": {"cell": {"a": 15.9, "b": 3.495, "c": 7.269, "beta": 107.3}, "sites": [["Cr", "4i", 0.3361, 0, 0.678], ["Ti", "2a", 0, 0, 0], ["Se", "4i", 0.1666, 0, 0.0806], ["Se", "4i", 0.1725, 0, 0.5742], ["Se", "4i", 0.4999, 0, 0.7471]], "relaxed_in": "r²SCAN+rVV10", "starting_structure": "a calculated one from the Alexandria database"}, "ground_state": {"method": "r²SCAN+rVV10", "program": "our DFT code", "energy_above_hull_meV_per_atom": 44, "magnetic_order": "ferromagnetic"}, "notes_on_the_results": {"notes": ["Part of Ti 3d lies far down, among the s bands, which pull its lower mark down to −6.9 eV, so that isn't given as a value.", "Within 1.5 eV of the Fermi level the density of states, per eV and atom and averaged over about 0.1 eV, is highest (1.07) at −0.80 eV. Within 1.5 eV of the Fermi level it is lowest (0.15) at +0.90 eV."]}, "run_times": {"this_property": ["Our DFT code, r²SCAN+rVV10 single point with density of states (9 atoms, 500 k-points, 3,610-point k-mesh for the density of states, spin-polarised): 2.5 min on 16 vCPUs (AMD EPYC)."]}}